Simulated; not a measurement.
{"formula": "Sr2Ir3PdSi4", "space_group": "P-4m2", "property": "electric field gradients and quadrupole couplings", "method": {"name": "r²SCAN", "program": "our DFT code", "known_error": "These runs use's own PAW data, which differ from the ground state's."}, "notes": ["The gradients are for atoms at rest. Vzz is the tensor's principal value of largest size. A coupling is the size of eQVzz/h, for the isotope's tabulated quadrupole moment Q (Stone, IAEA, INDC(NDS)-0833, 2021). A site's number counts its element's sites in the structure's order.", "Spin–orbit coupling is left out, which can move the gradients at and beside Ir. In our tests it moved some heavy elements' by next to nothing, and Bi's in Bi₂Se₃ by over half."], "caution": "Some of these results are doubtful; see the notes after them.", "values": {"sites": {"Sr": {"Vzz_1e21_V_per_m2": 3.09, "asymmetry": 0.43, "isotope": "87Sr", "quadrupole_coupling_size_MHz": 22.8, "highest_NQR_line_MHz": 3.74}, "Ir1": {"Vzz_1e21_V_per_m2": 4.32, "asymmetry": 0.0, "Vzz_axis": "along c", "isotope": "191Ir", "quadrupole_coupling_size_MHz": 85.2, "highest_NQR_line_MHz": 42.6}, "Ir2": {"Vzz_1e21_V_per_m2": -7.96, "asymmetry": 0.23, "Vzz_axis": "along c (towards a neighbouring Si)", "isotope": "191Ir", "quadrupole_coupling_size_MHz": 157, "highest_NQR_line_MHz": 79.3}, "Pd": {"Vzz_1e21_V_per_m2": 7.94, "asymmetry": 0.0, "isotope": "105Pd", "quadrupole_coupling_size_MHz": 127, "highest_NQR_line_MHz": 38.0}, "Si1": {"Vzz_1e21_V_per_m2": -2.24, "asymmetry": 0.0}, "Si2": {"Vzz_1e21_V_per_m2": -2.55, "asymmetry": 0.0}, "Si3": {"Vzz_1e21_V_per_m2": 2.08, "asymmetry": 0.79}}}, "structure": {"cell": {"a": 4.236, "c": 9.923}, "sites": [["Sr", "2g", 0, 0.5, 0.2538], ["Ir", "1a", 0, 0, 0], ["Ir", "2g", 0, 0.5, 0.6244], ["Pd", "1b", 0.5, 0.5, 0], ["Si", "1c", 0.5, 0.5, 0.5], ["Si", "1d", 0, 0, 0.5], ["Si", "2g", 0, 0.5, 0.8732]], "relaxed_in": "r²SCAN", "starting_structure": "a calculated one from the Alexandria database"}, "ground_state": {"method": "r²SCAN", "program": "our DFT code", "energy_above_hull_meV_per_atom": 84, "magnetic_order": "none"}, "notes_on_the_results": {"notes": ["At Ir1, a coarser mesh of k-points changes the gradient by 7%.", "By Löwdin's projections in our DFT code, Ir1's d orbitals hold 8.12 electrons, and dxy + dx²−y² − (dxz + dyz)/2 − dz² is −0.23, with z along the axis of Vzz; Ir2's d orbitals hold 8.14 electrons, and dxy + dx²−y² − (dxz + dyz)/2 − dz² is +0.01, with z along the axis of Vzz. These counts move charge from anions to cations, so they compare only between sites with like neighbours, and to about 0.03 electron. A positive imbalance makes Vzz more positive, but uneven p orbitals, which aren't counted, often outweigh it.", "The gradient at Pd is what is left of large parts that cancel. In our repeats of gradients over 0.3 × 10²¹ V/m² that passed our other checks, our DFT code's and VASP's sizes differed by over a quarter at 3 of 36 sites of Pd.", "The gradient at Ir1 and Ir2 is less sure than the known error says.", "At Sr, Pd, Si1, Si2 and Si3, a coarser mesh of k-points may change the gradient by up to a quarter, or by 0.04 × 10²¹ V/m² where it is small."]}, "run_times": {"this_property": ["Our DFT code, r²SCAN single point with electric field gradients (10 atoms, 2,250 k-points): 2.5 min on 4 vCPUs (Intel Xeon).", "Our DFT code, r²SCAN single point with electric field gradients on a coarser k-mesh as a check (10 atoms, 1,024 k-points): 73 s on 4 vCPUs (Intel Xeon).", "Our DFT code, r²SCAN single point (10 atoms, 486 k-points): 36 s on 4 vCPUs (AMD EPYC).", "Together these used 17 vCPU-minutes."]}}